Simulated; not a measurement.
{"formula": "La5AsS4", "space_group": "I4/mmm", "property": "orbital make-up of the electronic states", "method": {"name": "r²SCAN+rVV10, with Löwdin's projections of the states", "program": "our DFT code", "known_error": "In our tests on 61 crystals, our DFT code and VASP agreed within 0.05 eV on a centre and 1 point on a share nine times in ten, but another choice of orbitals often changes a share by 10 to 60% of itself, and typically moves a centre by 0.1 eV, or by 0.3 for an early metal's d and 0.7 for a metal's p."}, "notes": ["Our DFT code projects the states on free atoms' orbitals, made orthogonal by Löwdin's method, and our own script averages over energy, so counts and shares are approximate.", "A shell's centre is the mean energy of the middle 80% of its filled states, over all its element's atoms, and its marks are the means around their 10% and 90% points. Its count includes its share of the bonds, so a formally empty shell has one too.", "Energies are from the Fermi level, and states are counted down to −12 eV, or −17 for La 5d, As 4s, As 4p and S 3p. A shell may have gaps between its marks, so its centre is a mean and needn't be a level. Weight in a distant band can pull a mark far out, and the centre too.", "Densities of states are of both spins, and are converged to about 5%, except beside narrow peaks and in dips. Those at the Fermi level are averaged over about 0.1 eV, so beside a steep edge they take in its tail.", "The rest of the states lies in shells that aren't named, such as most elements' outer s, or in no orbital, as between the atoms. Most metals' empty p shells aren't projected on, so their neighbours' counts and shares take in part of that weight.", "The d shell of La is wide enough to take in part of the neighbours' states, so its weight in the filled states and at the Fermi level can be too high.", "The f shell of La is empty in the free atom, so its count is mixed in from other states, and its weight in the filled states and at the Fermi level depends much on the projection."], "values": {"filled_shells": {"La 5d": {"electrons_per_atom": 2.0, "centre_eV": null, "lower_mark_eV": null, "upper_mark_eV": -0.3}, "La 4f": {"electrons_per_atom": 0.2, "centre_eV": -2.39, "lower_mark_eV": -4.8, "upper_mark_eV": -0.1}, "As 4s": {"electrons_per_atom": 1.4, "centre_eV": -10.52, "lower_mark_eV": -10.9, "upper_mark_eV": -10.0}, "As 4p": {"electrons_per_atom": 3.7, "centre_eV": -2.62, "lower_mark_eV": -3.5, "upper_mark_eV": -1.9}, "S 3p": {"electrons_per_atom": 4.5, "centre_eV": -4.59, "lower_mark_eV": -5.4, "upper_mark_eV": -4.0}}, "states_at_the_fermi_level_per_eV_per_atom": 0.46, "mean_states_per_eV_per_atom_in_ranges_from_the_fermi_level": {"−1.5 to 0 eV": 0.26, "−0.3 to 0 eV": 0.42, "0 to 0.3 eV": 0.55, "0 to 1.5 eV": 0.87}, "shares_at_the_fermi_level_percent": {"La 5d": 71, "La 4f": 17, "S 3p": 5, "As 4p": 2, "the rest": 5}, "states_at_the_fermi_level_per_eV_per_atom_of_its_element": {"La 5d": 0.66, "La 4f": 0.16, "As 4s": 0.002, "As 4p": 0.079, "S 3p": 0.057}}, "structure": {"cell": {"a": 4.195, "c": 29.65}, "sites": [["La", "2a", 0, 0, 0], ["La", "4e", 0, 0, 0.2007], ["La", "4e", 0, 0, 0.3983], ["As", "2b", 0, 0, 0.5], ["S", "4e", 0, 0, 0.101], ["S", "4e", 0, 0, 0.2994]], "relaxed_in": "r²SCAN+rVV10", "starting_structure": "a calculated one from the Alexandria database"}, "ground_state": {"method": "r²SCAN+rVV10", "program": "our DFT code", "energy_above_hull_meV_per_atom": 8, "magnetic_order": "none"}, "notes_on_the_results": {"notes": ["Part of La 5d lies far down, among the s bands, which pull its lower mark down to −9.4 eV, and can pull its centre too, which comes out at −3.34 eV, so neither is given as a value.", "Within 1.5 eV of the Fermi level the density of states, per eV and atom and averaged over about 0.1 eV, is highest (2.66) at the upper end of that range. Within 1.5 eV of the Fermi level it is lowest (0.092) at the lower end of that range."]}, "run_times": {"this_property": ["Our DFT code, r²SCAN+rVV10 single point with density of states (10 atoms, 9×9×9 k-mesh, 16×16×16 k-mesh for the density of states): 49 s on 16 vCPUs (AMD EPYC)."]}}